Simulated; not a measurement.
{"formula": "Au13Al5", "space_group": "C2/m", "property": "Bader charges", "method": {"name": "r²SCAN, with Bader's analysis of the density", "program": "our DFT code", "known_error": "In our tests on over 100 crystals, our DFT code's and VASP's mean charges of an element differed by 0.01 e in the median, and by about 0.3 e at most, in perchlorates, where our DFT code's match a calculation with all the electrons."}, "notes": ["Sites are numbered by element in the order of the structure's list, and are given only where an element's atoms differ by 0.05 e or more.", "A Bader charge is not an oxidation state: in a salt it's usually smaller, and in an alloy it also counts how the atoms share the space.", "Our own script averages the atoms' charges, and gives any maximum of the density on a bond between two like atoms of a non-metal or metalloid to those atoms.", "Electrons between the atoms, as in an electride, count as an atom's unless the density has a maximum there.", "The values leave out spin–orbit coupling."], "structure": {"cell": {"a": 26.324, "b": 4.238, "c": 5.654, "beta": 105.61}, "sites": [["Au", "2a", 0, 0, 0], ["Au", "4i", 0.1051, 0, 0.6408], ["Au", "4i", 0.2122, 0, 0.3234], ["Au", "4i", 0.2209, 0, 0.8257], ["Au", "4i", 0.3411, 0, 0.0172], ["Au", "4i", 0.4218, 0, 0.7094], ["Au", "4i", 0.4622, 0, 0.2493], ["Al", "2c", 0, 0, 0.5], ["Al", "4i", 0.1088, 0, 0.1103], ["Al", "4i", 0.3232, 0, 0.4657]], "relaxed_in": "r²SCAN", "starting_structure": "a calculated one from the Open Quantum Materials Database"}, "values": {"mean_charges_e": {"Au": -0.75, "Al": 1.94}, "charges_of_unlike_sites_e": {"Au1": -0.7, "Au2": -0.75, "Au3": -0.92, "Au4": -0.43, "Au5": -0.69, "Au6": -1.08, "Au7": -0.63, "Al1": 2.02, "Al2": 1.97, "Al3": 1.88}, "mean_basin_volumes_Å3": {"Au": 20.8, "Al": 6.6}}, "ground_state": {"method": "r²SCAN", "program": "our DFT code", "energy_above_hull_meV_per_atom": 52, "magnetic_order": "none"}, "run_times": {"this_property": ["Our DFT code, r²SCAN single point with Bader charges (18 atoms, 288 k-points): 48 s on 16 vCPUs (Intel Xeon)."]}}